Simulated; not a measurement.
{"formula": "Hg2InSe", "space_group": "C2/m", "property": "optical response and colour of a metal", "method": {"name": "r²SCAN+rVV10", "program": "dft", "known_error": "In our tests on 21 metals, its reflectance near 633 nm missed the measured one by 4 percentage points in the median, but by 19 to 28 in copper, TiN and AuAl₂, and in an earlier test by 38 in VN."}, "notes": ["The spectrum is that of independent particles, without local fields or spin–orbit coupling. The free electrons' damping isn't calculated, but taken as 0.1 eV. The transitions between bands are smeared by 0.1 eV, and their lifetimes, which would smooth peaks and dips, are left out.", "A reflectance is a flat surface's at normal incidence, and the colour is that of its mirror reflection in daylight. They and ε are means over polarisations. The film is free-standing and has that mean ε, and the sunlight is AM1.5G. The sphere is far smaller than the wavelength, and a value for a range is a mean over photon energy."], "caution": "Some of these results are doubtful; see the notes after them.", "values": {"unscreened_plasma_energy_of_free_electrons_eV": null, "polarisation_of_plasmon_and_onset": "none, as they are those of the mean ε", "lowest_plasmon_eV": null, "interband_onset_eV": null, "reflectance_percent": {"450 nm": 46, "550 nm": 46, "633 nm": 47, "650 nm": 47}, "permittivity_at_633_nm": {"ε1": 11, "ε2": 18}, "interband_ε2": {"0.5 eV": 1.9, "0.75 eV": 1.5, "1 eV": 1.2, "1.25 eV": 4.4, "1.5 eV": 11, "2 eV": 17, "3 eV": 15, "5 eV": 5.5}, "colour_CIELAB": {"L*": 73, "a*": 0, "b*": 0, "C*": 0}, "sunlight_absorbed_by_an_opaque_piece_percent": 56, "daylight_through_a_10_nm_film_percent": 26, "width_of_hyperbolic_range_eV": 0.0, "absorption_of_a_small_sphere_in_water_um2_per_um3": {"400 to 700 nm": 10, "700 to 1350 nm": 1.4}, "mean_interband_ε2_from_800_to_2500_nm": 3.6}, "structure": {"cell": {"a": 16.081, "b": 3.982, "c": 7.444, "beta": 107.2}, "sites": [["Hg", "2a", 0, 0, 0], ["Hg", "2c", 0, 0, 0.5], ["Hg", "4i", 0.3925, 0, 0.19], ["In", "4i", 0.1504, 0, 0.4045], ["Se", "4i", 0.2827, 0, 0.7455]], "relaxed_in": "r²SCAN+rVV10", "starting_structure": "a calculated one from the Alexandria database"}, "ground_state": {"method": "r²SCAN+rVV10", "program": "dft", "energy_above_hull_meV_per_atom": 67, "magnetic_order": "none"}, "notes_on_the_results": {"notes": ["In this method it is a semimetal, whose few free carriers depend on how the Fermi level is smeared. Their plasma energy comes out about 0.3 eV, which is too rough to count as a value, and the plasmon gets none either.", "Up to 8 eV, the mean ε₂ of the transitions between bands has a local peak of 20 at 1.8 eV. It is already over 1 at 0.3 eV, the lowest energy that is looked at, so no onset is given.", "At 633 nm, by axis, ε is 4.8 + 29i at 21° from c, 13 + 9.3i along b and 16 + 15i at 39° from a. Depending on the polarisation, the reflectance runs from 38 to 57%, a contrast of 19 points.", "The absorption of a small sphere of it in water has no strong, clear peak between 0.5 and 5 eV, but rises to 95 μm² per μm³ by 5 eV. The sphere's plasmon needs ε₁ near −3.5 and a small ε₂.", "From 2.85 eV to 3.65 eV, ε₁ is negative for one polarisation and positive for another. But to count as hyperbolic it has to be larger in size than ε₂ in both, and no such range is 0.05 eV wide. Within that stretch it comes nearest at 3.51 eV, where ε is −2.1 + 13i at 26° from c and 2.9 + 17i along b.", "The remaining notes are on the crystal's structure and ground state.", "The ground state's bands, in r²SCAN+rVV10, touch or overlap only slightly, and that functional can close a real gap."]}, "run_times": {"this_property": ["r²SCAN+rVV10 single point with independent-particle optics (8 atoms, 160 k-points, 80-point k-mesh for the optics, 132 bands, k·p interpolation between the k-points): 1.8 min on 4 vCPUs (Intel Xeon)."]}}